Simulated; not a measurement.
{"formula": "ErPt2", "space_group": "Fd-3m", "property": "relaxed structure and ground state", "method": {"name": "PBE+D3", "program": "our DFT code", "in_general": "The crystal is relaxed with density functional theory in our DFT code, a plane-wave PAW code, using PBE+D3, with spin. That is PBE, a GGA functional, with the D3(BJ) correction for dispersion forces. DFT starts from a learned potential's guess (PET-MAD or PET-OMat) where that lies near the starting structure, and from the starting structure too where the guess goes far. A few collinear magnetic orders are tried wherever a moment survives, and the relaxation keeps the starting symmetry unless such an order lowers it. All this is at 0 K, for perfectly ordered crystals, without zero-point energy, spin–orbit coupling or a Hubbard U.", "caveats": ["Holding 4f in the core can leave false steps in formation energy against La and Lu, which keep it in the valence. We haven't measured them in PBE+D3. A frozen 4f shell overstates the lanthanides' contraction. In our r²SCAN tests against measured cells, insulators' volumes were typically 2% too large with Pr or Nd and 1 to 2% too small with Dy to Tm, against 0.5% too large with Y, La or Lu.", "Our PAW files hold the 4f electrons of Er in the core, as those of a trivalent ion, so its 4f moments and levels are left out unless a method treats that shell by name."]}, "notes": ["Er is calculated as trivalent, with its 4f electrons held in the core, so their moment and levels are left out. Its PAW file is pslibrary's, regenerated by Quantum ESPRESSO 7.5's atomic code with an added f projector that was set by agreement with VASP.", "Holding 4f in the core can leave false steps in formation energy against La and Lu, which keep it in the valence. We haven't measured them in PBE+D3. A frozen 4f shell overstates the lanthanides' contraction. In our r²SCAN tests against measured cells, insulators' volumes were typically 2% too large with Pr or Nd and 1 to 2% too small with Dy to Tm, against 0.5% too large with Y, La or Lu."], "structure": {"origin_choice": 2, "cell": {"a": 7.577}, "sites": [["Er", "8a", 0.125, 0.125, 0.125], ["Pt", "16d", 0.5, 0.5, 0.5]], "relaxed_in": "PBE+D3", "starting_structure": "a measured one from the Crystallography Open Database", "before_relaxation": {"space_group": "Fd-3m", "origin_choice": 2, "cell": {"a": 7.575}, "sites": [["Er", "8a", 0.125, 0.125, 0.125], ["Pt", "16d", 0.5, 0.5, 0.5]]}}, "values": {"volume_Å3_per_atom": 18.13, "density_g_per_cm3": 17.02, "formation_energy_eV_per_atom": -1.09, "band_gap_eV": 0.0, "magnetic_order_without_4f_moments": "none"}, "measured": ["Measured at an unlisted temperature: a = 7.575 Å (Transactions of the Metallurgical Society of AIME 236, 1509, 1966; COD 1524291). The relaxed volume is 0.1% larger."], "notes_on_the_results": {"notes": ["Relaxed ErPt₂: space group Fd-3m, 6 atoms in the primitive cell, 18.13 Å³ per atom, 17.02 g/cm³", "Neighbours: Er has 12 Pt at 3.14 Å and 4 Er at 3.28 Å. Pt has 6 Pt at 2.68 Å and 6 Er at 3.14 Å [icosahedron].", "Formation energy: −1.090 eV per atom, from hcp Er (space group P6_3/mmc) and fcc Pt (space group Fm-3m).", "Magnetism: no moments. No lower state came from starting with parallel spins. Er's 4f moment is left out, since its 4f electrons are held in the core.", "Band gap (PBE+D3): none, so it is a metal. The density of states at the Fermi level, averaged over about 0.1 eV, is 0.58 per eV per atom."]}, "run_times": {"this_calculation": ["Our DFT code, PBE+D3 single point, 5 runs (6 atoms): from 3 s (7×7×7 k-mesh, light settings) to 6 s (7×7×7 k-mesh, spin-polarised, light settings) on 4 vCPUs (Intel Xeon), summing to 23 s.", "Our DFT code, PBE+D3 relaxation (6 atoms, 7×7×7 k-mesh, 5 steps): 10 s on 4 vCPUs (Intel Xeon).", "Our DFT code, PBE+D3 single point with band energies (6 atoms, 432 k-points, bands at 72 k-points): 7 s on 4 vCPUs (Intel Xeon).", "s-dftd3, D3 dispersion energies at several volumes (6 atoms): 1 s on 4 vCPUs (AMD EPYC).", "Together these used 2.7 vCPU-minutes."]}}